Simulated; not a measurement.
{"formula": "BaAg2GeSe4", "space_group": "I222", "property": "point defect", "of": {"defect": "Sb on Ge's site"}, "method": {"name": "HSE06 supercell at one k-point, with the atoms held where r²SCAN+rVV10 left them after a search in PBEsol, and corrected for its size", "program": "VASP 6.6.1, with our DFT code for the band gap and the permittivities, and pydefect 0.10.1 for the correction", "known_error": "Twenty donors' levels were 0.13 eV from measured ones on average, but the eight deeper than 0.1 eV were 0.3 off and the worst 1.2."}, "notes": ["Charges from +1 to −1 were calculated, in a supercell of 48 atoms whose images lie 11.0 Å apart. There, at one mean-value k-point, away from Γ, VASP relaxed nine defect structures with PBEsol, and then, with r²SCAN+rVV10, the best at each charge that the defect held. A relaxation stops, often at its first step in the second functional, once it is predicted to gain under 4 meV more in the first or 8 meV in the second, and that gain is counted. One that runs out of steps may have up to 50 meV left. The size correction (after Kumagai and Oba) uses a static permittivity of 10.3 to 14.1 by axis, from our DFT code's perturbation theory with r²SCAN. That functional gives this crystal a direct gap of only 0.42 eV, so the permittivity is a rough one, from a coarse k-mesh that avoids the points of high symmetry.", "Only the nearest neighbours are listed, so longer bonds may be left out.", "The remaining notes are on the crystal's structure and ground state.", "r²SCAN+rVV10 puts Cu's and Ag's filled d levels too high, so such a compound's gap is typically 0.6 to 1.1 eV too narrow, and can close."], "caution": "Some of these results are doubtful; see the notes after them.", "structure": {"cell": {"a": 7.05, "b": 7.276, "c": 8.221}, "sites": [["Ag", "4i", 0, 0, 0.3148], ["Ba", "2b", 0.5, 0, 0], ["Ge", "2d", 0, 0.5, 0], ["Se", "8k", 0.1927, 0.3081, 0.8377]], "relaxed_in": "r²SCAN+rVV10", "starting_structure": "a measured one from the Crystallography Open Database"}, "values": {"host_band_gap_eV": 0.92, "stable_charges": null, "transition_levels": [{"charges": "+1/-1", "above_valence_band_eV": null, "below_conduction_band_eV": null}]}, "ground_state": {"method": "r²SCAN+rVV10", "program": "our DFT code", "energy_above_hull_meV_per_atom": 0, "magnetic_order": "none"}, "notes_on_the_results": {"notes": ["VASP then ran HSE06 on two of the defect's structures and on the perfect cell, with the atoms held. Those are the states that were stable in r²SCAN or might become so, and the hybrid hasn't tested any other charge. The valence-band top is the perfect cell's highest level, moved by r²SCAN's step from its k-point to the true top, and the gap of 0.9 eV is HSE06's by our DFT code.", "As the Fermi level rises through the gap, the defect's charge seems to go from +1 to −1. (+1/−1) isn't settled: at a charge of 0, the search for a trapped hole found only one that has at most a quarter of its orbital on any one atom, and whose depth this method can't give. Whatever that state's energy, the charges +1 and −1 cross 0.31 eV above the valence-band top and 0.61 eV below the conduction-band bottom, so the acceptor level is at least that deep. The charge of +1 may not be stable at all, since the state at a charge of 0 may lie lower.", "Counting from the valence-band top, the study from r²SCAN+rVV10's energies, in the same gap, has (+1/−1) unsettled at 0.13 eV. Not all of that study's levels are settled.", "At a charge of +1, it has 4 Se at 2.50 Å, where Ge had 4 Se at 2.36 Å. At a charge of −1, it has 4 Se at 2.64 to 2.82 Å, where Ge had 4 Se at 2.36 Å, and lies 0.4 Å off the site, and one Se atom has moved 0.7 Å away from the defect's site."]}, "run_times": {"this_property": ["Our DFT code, r²SCAN single point, 2 runs (8 atoms): 8 s (4×4×4 k-mesh) and 15 s (192 k-points) on 4 vCPUs (AMD EPYC).", "Our DFT code, r²SCAN single point with band energies, 3 runs (8 atoms): from 12 s (108 k-points, bands at 4 k-points) to 30 s (108 k-points, bands at 95 k-points) on 4 vCPUs (AMD EPYC), summing to 55 s.", "Our DFT code, HSE06 single point with band energies (8 atoms, 4×4×4 k-mesh, bands at 1 k-point): 70 s on 16 vCPUs (AMD EPYC).", "Our DFT code, HSE06 single point (8 atoms, 4×4×4 k-mesh): 31 s on 16 vCPUs (AMD EPYC).", "Our DFT code, r²SCAN DFPT permittivity and Born charges with their ground state (8 atoms, 45 k-points): 7.3 min on 4 vCPUs (AMD EPYC).", "Our DFT code, r²SCAN DFPT Γ-point phonons with their ground state (8 atoms, 45 k-points): 8.6 min on 16 vCPUs (AMD EPYC).", "pydefect, finite-size charge corrections, 13 runs: 2 to 3 s each on 4 vCPUs, summing to 30 s.", "Its runs, timed or not, include those on the perfect crystal, and the semilocal search for the defect's structures."]}}